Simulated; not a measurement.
{"formula": "YIr2Si4", "space_group": "Pnma", "property": "electric field gradients and quadrupole couplings", "method": {"name": "r²SCAN", "program": "dft", "known_error": "These runs use's own PAW data, which differ from the ground state's."}, "notes": ["The gradients are for atoms at rest. Vzz is the tensor's principal value of largest size. A coupling is the size of eQVzz/h, for the isotope's tabulated quadrupole moment Q (Stone, IAEA, INDC(NDS)-0833, 2021). A site's number counts its element's sites in the structure's order.", "Spin–orbit coupling is left out, which can move the gradients at and beside Ir. In our tests it moved some heavy elements' by next to nothing, and Bi's in Bi₂Se₃ by over half."], "caution": "Some of these results are doubtful; see the notes after them.", "structure": {"cell": {"a": 16.529, "b": 4.105, "c": 6.462}, "sites": [["Y", "4c", 0.141, 0.25, 0.0032], ["Ir", "4c", 0.2125, 0.25, 0.4799], ["Ir", "4c", 0.4669, 0.25, 0.2481], ["Si", "4c", 0.0649, 0.25, 0.5367], ["Si", "4c", 0.3052, 0.25, 0.7766], ["Si", "4c", 0.319, 0.25, 0.1851], ["Si", "4c", 0.4675, 0.25, 0.6339]], "relaxed_in": "r²SCAN", "starting_structure": "a calculated one from the Alexandria database"}, "values": {"sites": {"Y": {"Vzz_1e21_V_per_m2": 4.47, "asymmetry": 0.06}, "Ir1": {"Vzz_1e21_V_per_m2": 6.84, "asymmetry": 0.4, "Vzz_axis": "towards a neighbouring Si", "isotope": "191Ir", "quadrupole_coupling_size_MHz": 135, "highest_NQR_line_MHz": 69.3}, "Ir2": {"Vzz_1e21_V_per_m2": -7.22, "asymmetry": 0.32, "Vzz_axis": "along b", "isotope": "191Ir", "quadrupole_coupling_size_MHz": 142, "highest_NQR_line_MHz": 72.4}, "Si1": {"Vzz_1e21_V_per_m2": -1.5, "asymmetry": 0.34}, "Si2": {"Vzz_1e21_V_per_m2": 3.98, "asymmetry": 0.39}, "Si3": {"Vzz_1e21_V_per_m2": 1.96, "asymmetry": 0.41}, "Si4": {"Vzz_1e21_V_per_m2": 4.24, "asymmetry": 0.5}}}, "ground_state": {"method": "r²SCAN", "program": "dft", "energy_above_hull_meV_per_atom": 74, "magnetic_order": "none"}, "notes_on_the_results": {"notes": ["At Ir1, a coarser mesh of k-points changes the gradient by 17%.", "At Ir2, a coarser mesh of k-points changes the gradient by 6%.", "By Löwdin's projections in the DFT code, Ir1's d orbitals hold 8.08 electrons, and dxy + dx²−y² − (dxz + dyz)/2 − dz² is −0.02, with z along the axis of Vzz; Ir2's d orbitals hold 8.08 electrons, and dxy + dx²−y² − (dxz + dyz)/2 − dz² is +0.01, with z along the axis of Vzz. These counts move charge from anions to cations, so they compare only between sites with like neighbours, and to about 0.03 electron. A positive imbalance makes Vzz more positive, but uneven p orbitals, which aren't counted, often outweigh it.", "The gradient at Ir1 and Ir2 is less sure than the known error says.", "At Y, Si1, Si2, Si3 and Si4, a coarser mesh of k-points may change the gradient by up to a quarter, or by 0.04 × 10²¹ V/m² where it is small."]}, "run_times": {"this_property": ["r²SCAN single point with electric field gradients (28 atoms, 224 k-points): 77 s on 4 vCPUs (Intel Xeon).", "r²SCAN single point with electric field gradients on a coarser k-mesh as a check (28 atoms, 120 k-points): 2.4 min on 4 vCPUs (Intel Xeon).", "r²SCAN single point (28 atoms, 192 k-points): 41 s on 16 vCPUs (Intel Xeon).", "Together these used 26 vCPU-minutes."]}}